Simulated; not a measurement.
{"formula": "InZrSe2", "space_group": "P-3m1", "property": "plasma frequency and Fermi velocity", "method": {"name": "r²SCAN+rVV10", "program": "The DFT code and BoltzTraP2 26.3.1", "known_error": "In our tests on 28 metals, its plasma frequencies missed the measured ones by 13% in the median and were mostly too high, most of all in the magnets Fe and FeSn, at 1.7 and 2.6 times the measured."}, "notes": ["BoltzTraP2 interpolated the bands from 240 irreducible k-points. The sums over the Fermi surface are at 300 K, without spin–orbit coupling. The plasma frequency is Drude's, unscreened. All electrons are taken to have one mean free path λ, which isn't calculated. Correlations that make electrons heavier are left out."], "values": {"plasma_frequency_eV": 3.87, "rms_fermi_velocity_1e5_m_per_s": 6.18, "resistivity_times_mean_free_path_1e-16_ohm_m2": 21.2, "lowest_plasma_frequency_eV": 2.82, "highest_plasma_frequency_eV": 4.3, "resistivity_times_mean_free_path_along_best_axis_1e-16_ohm_m2": 17.3, "resistivity_times_mean_free_path_along_worst_axis_1e-16_ohm_m2": 38.7}, "structure": {"cell": {"a": 3.721, "c": 8.333}, "sites": [["In", "1a", 0, 0, 0], ["Zr", "1b", 0, 0, 0.5], ["Se", "2d", "1/3", "2/3", 0.3026]], "relaxed_in": "r²SCAN+rVV10", "starting_structure": "a calculated one from the Alexandria database"}, "ground_state": {"method": "r²SCAN+rVV10", "program": "dft", "energy_above_hull_meV_per_atom": 45, "magnetic_order": "none"}, "notes_on_the_results": {"notes": ["The plasma frequency is 4.30 eV in the ab plane and 2.82 along c, with a root mean square of 3.87. On their own k-mesh, these sums have 0.37 states per eV and atom at the Fermi level.", "The resistivity times λ is 17.3 × 10⁻¹⁶ Ω m² in the ab plane and 38.7 along c, with a harmonic mean of 21.2."]}, "run_times": {"this_property": ["r²SCAN+rVV10 single point with band energies, 3 runs (4 atoms, 540 k-points): from 11 s (bands at 98 k-points) to 16 s (bands at 320 k-points) on 4 vCPUs (AMD EPYC), summing to 38 s.", "BoltzTraP2, band interpolation and Boltzmann transport, 2 runs (4 atoms, 2 bands): 5 s (240 irreducible k-points) and 7 s (98 irreducible k-points) on 4 vCPUs (AMD EPYC).", "Together these used 3.3 vCPU-minutes."]}}